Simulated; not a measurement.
{"formula": "Ba2Pd6GeTe", "space_group": "C2/m", "property": "relaxed structure and formation energy", "method": {"name": "r²SCAN", "program": "dft", "known_error": "On alloys and other crystals with few anions or none in our tests, it missed measured formation enthalpies by 0.05 eV per atom and volumes by 1.5% on average. Its competing phases and elements may have used any of our builds. Put on one zero, their energies agreed within 0.13 meV per atom in nine of ten, but about one magnetic run in fifty ended in another state."}, "notes": ["A learned potential took the relaxation's first steps, and DFT finished it. No distortion of lower symmetry was looked for, except any that an order of spins or orbitals brings, so the crystal may be unstable against one.", "The values with spin–orbit coupling rest on a further run, with no atom moved. All the others leave it out.", "The hull is built from a list of measured and predicted phases of these elements, in the same method. Most of those were relaxed by a learned potential and then loosely by DFT, which in a few left the potential's cell as it was.", "In our tests the cohesive energies of 22 transition metals missed by 0.4 eV per atom on average, and a compound carries its elements' errors in proportion.", "The states at the Fermi level are averaged over about 0.1 eV.", "A label such as Pd1 counts that element's sites, in the structure's order.", "Our list of phases has no other structure of this formula, so none was compared."], "values": {"formation_energy_eV_per_atom": -0.692, "energy_above_hull_meV_per_atom": 114, "cohesive_energy_eV_per_atom": 4.17, "band_gap_eV": 0.0, "states_at_fermi_level_per_eV_per_atom": 0.33, "unenhanced_sommerfeld_coefficient_mJ_per_K2_per_mol_of_atoms": 0.78, "density_g_per_cm3": 8.04, "volume_Å3_per_atom": 23.0, "magnetic_order": "none", "formation_energy_with_spin_orbit_eV_per_atom": -0.685, "band_gap_with_spin_orbit_eV": 0.0, "states_at_fermi_level_with_spin_orbit_per_eV_per_atom": 0.33, "dimensions_of_bonding": 3, "is_polar": false, "nearest_neighbours_Å": {"Pd–Ge": 2.46, "Pd–Te": 2.68, "Ba–Pd": 3.22}, "neighbours": {"Ba": "11 Pd at 3.22 to 3.61 Å and 2 Te at 3.72 Å [1 more Te at 4.42 Å]", "Pd1": "1 Ge at 2.52 Å, 4 Pd (2 at 2.73 and 2 at 2.79 Å), 1 Te at 2.74 Å and 3 Ba (2 at 3.22 and 1 at 3.44 Å)", "Pd2": "1 Ge at 2.46 Å, 1 Te at 2.68 Å, 4 Pd at 2.73 to 2.90 Å and 4 Ba at 3.32 to 3.61 Å", "Ge": "6 Pd (4 at 2.46 and 2 at 2.52 Å)", "Te": "6 Pd (4 at 2.68 and 2 at 2.74 Å) and 4 Ba at 3.72 Å"}, "shortest_distances_of_other_pairs_Å": {"Ba–Ge": 3.75}, "lowest_mixture_of_other_formulas": [{"formula": "BaPd9Ge2", "space_group": "I4_1/amd", "share_of_atoms": 0.6, "formation_energy_eV_per_atom": -0.465, "structure_is_by_analogy": true}, {"formula": "BaPd3", "space_group": "R-3m", "share_of_atoms": 0.2, "formation_energy_eV_per_atom": -0.511, "structure_is_from": "OQMD"}, {"formula": "BaTe", "space_group": "Fm-3m", "share_of_atoms": 0.2, "formation_energy_eV_per_atom": -2.121, "structure_is_from": "the Materials Project"}], "energy_above_that_mixture_meV_per_atom": 114}, "structure": {"cell": {"a": 12.29, "b": 5.73, "c": 8.476, "beta": 129.59}, "sites": [["Ba", "4i", 0.2505, 0, 0.7106], ["Pd", "4i", 0.2453, 0, 0.112], ["Pd", "8j", 0.0241, 0.2473, 0.7868], ["Ge", "2a", 0, 0, 0], ["Te", "2d", 0, 0.5, 0.5]], "relaxed_in": "r²SCAN", "before_relaxation": {"source": "a calculated one from the Alexandria database", "space_group": "C2/m", "cell": {"a": 12.403, "b": 5.825, "c": 8.497, "beta": 129.6}, "sites": [["Ba", "4i", 0.2494, 0, 0.7094], ["Pd", "4i", 0.2456, 0, 0.1143], ["Pd", "8j", 0.0248, 0.247, 0.7865], ["Ge", "2a", 0, 0, 0], ["Te", "2d", 0, 0.5, 0.5]]}}, "notes_on_the_results": {"notes": ["The formation energy is relative to bcc Ba, fcc Pd (ferromagnetic in r²SCAN, unlike the real metal; the moments lower that metal by about 10 meV per Pd atom), diamond Ge and trigonal Te.", "No lower state came from starting with parallel spins."]}, "run_times": {"relaxation_and_ground_state": ["The learned potential PET-MAD, first guess at the structure, which DFT may not use (10 atoms): 9 s on 4 vCPUs (AMD EPYC).", "r²SCAN single point, 2 runs (10 atoms): 14 s (144 k-points, light settings) and 27 s (45 k-points, spin-polarised) on 4 vCPUs (Intel Xeon).", "r²SCAN single point, 3 runs (10 atoms): from 12 s (144 k-points, spin-polarised, light settings) to 18 s (384 k-points) on 16 vCPUs (Intel Xeon), summing to 45 s.", "r²SCAN relaxation (10 atoms, 180 k-points, 5 steps): 24 s on 16 vCPUs (Intel Xeon).", "r²SCAN single point with band energies (10 atoms, 200 k-points, bands at 300 k-points): 34 s on 16 vCPUs (Intel Xeon).", "r²SCAN single point with density of states (10 atoms, 75 k-points, 600-point k-mesh for the density of states): 28 s on 16 vCPUs (Intel Xeon).", "r²SCAN+SOC single point with density of states (10 atoms, 75 k-points, 600-point k-mesh for the density of states): 78 s on 16 vCPUs (Intel Xeon).", "Together these used 59 vCPU-minutes."]}}